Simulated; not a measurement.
{"formula": "SnGe2F8", "space_group": "C2/m", "property": "phonon spectrum", "method": {"name": "harmonic phonons by finite displacements in r²SCAN+rVV10", "program": "Our DFT code for the forces and phonopy 4.13 for the interpolation, with our own scripts for the force constants and sums", "known_error": "In our tests of r²SCAN, 11 of 136 crystals with a measured structure had an imaginary mode, and in 7 crystals whose lowest mode was at 20i to 73i cm⁻¹, VASP's lay within 9 cm⁻¹ of it."}, "notes": ["The force constants are from frozen waves at 6 distinct wavevectors, on a superlattice that is at least 10 Å across.", "The LO–TO splitting is from Born charges and ε∞ found by perturbation theory in our DFT code with r²SCAN.", "The optical frequencies at Γ are without the shift of the longitudinal modes.", "The zone's boundary is listed only where a wave doubles the cell.", "The dispersion's lines are in the reciprocal axes of the conventional cell, and run from Γ up to the wave that doubles the primitive cell. A point with * is interpolated, which is least sure for the lowest branches, and can make a real mode imaginary. At ζ = 0 the longitudinal modes have their shift for that direction.", "A negative frequency is an imaginary one.", "Wavevectors q are in the reciprocal axes of the conventional cell.", "The values leave out spin–orbit coupling.", "The remaining notes are on the crystal's structure and ground state.", "The gap of a halide in r²SCAN+rVV10 is typically 25 to 35% too narrow, by our tests."], "caution": "Some of these results are doubtful; see the notes after them.", "values": {"has_imaginary_modes": true, "most_imaginary_frequency_cm-1": -30, "most_imaginary_at": "q = (0, 0, 1/2)", "highest_frequency_cm-1": 622, "optical_frequencies_at_gamma_cm-1": [47, 95, 97, 98, 104, 110, 124, 131, 138, 142, 151, 171, 181, 197, 226, 240, 243, 243, 262, 279, 300, 314, 400, 419, 468, 490, 501, 505, 549, 562], "highest_longitudinal_frequency_at_gamma_cm-1": 622, "frequencies_at_zone_boundary_cm-1": {"q = (0, 0, 1/2)": [-30, 28, 38, 58, 88, 88, 92, 97, 106, 133, 136, 148, 151, 162, 175, 178, 186, 232, 239, 250, 251, 265, 273, 309, 315, 403, 421, 473, 499, 506, 509, 563, 618], "q = (1, 0, 1/2)": [-4, 28, 40, 55, 63, 83, 98, 100, 113, 117, 129, 132, 135, 164, 178, 184, 190, 231, 240, 242, 269, 276, 283, 309, 316, 399, 463, 479, 502, 516, 519, 558, 569], "q = (1, 0, 0)": [10, 43, 48, 61, 73, 77, 86, 102, 113, 116, 118, 130, 133, 168, 175, 184, 206, 223, 241, 250, 270, 280, 284, 313, 318, 402, 469, 471, 491, 501, 504, 562, 574], "q = (1/2, 1/2, 0)": [22, 53, 63, 70, 79, 91, 99, 111, 114, 121, 123, 160, 162, 178, 190, 193, 204, 216, 238, 250, 257, 281, 288, 307, 316, 405, 450, 489, 497, 501, 525, 557, 577], "q = (1/2, 1/2, 1/2)": [42, 47, 54, 71, 85, 94, 95, 106, 107, 133, 134, 156, 162, 167, 180, 188, 201, 219, 233, 235, 256, 272, 293, 301, 322, 406, 448, 493, 498, 509, 537, 555, 580]}, "dispersion_cm-1": {"(ζ, 0, 0)": {"ζ = 0": [0, 0, 0, 47, 95, 98, 104, 110, 118, 124, 138, 140, 142, 171, 181, 197, 217, 239, 243, 243, 262, 279, 282, 305, 314, 400, 419, 481, 490, 501, 540, 562, 579], "ζ = 1/2*": [19, 30, 54, 54, 79, 83, 93, 108, 116, 116, 125, 135, 157, 161, 183, 195, 202, 232, 238, 245, 270, 272, 295, 308, 312, 400, 427, 486, 493, 501, 524, 563, 576], "ζ = 1": [10, 43, 48, 61, 73, 77, 86, 102, 113, 116, 118, 130, 133, 168, 175, 184, 206, 223, 241, 250, 270, 280, 284, 313, 318, 402, 469, 471, 491, 501, 504, 562, 574]}, "(0, ζ, 0)": {"ζ = 0": [0, 0, 0, 47, 95, 97, 98, 110, 112, 131, 138, 140, 151, 171, 181, 196, 226, 240, 243, 243, 260, 279, 280, 300, 314, 400, 419, 468, 490, 505, 549, 562, 593], "ζ = 5/12*": [-24, 38, 62, 78, 80, 94, 105, 117, 123, 126, 132, 138, 168, 172, 181, 194, 210, 223, 232, 251, 256, 279, 285, 309, 315, 413, 447, 473, 489, 500, 536, 556, 592], "ζ = 1/2*": [-23, 41, 66, 76, 82, 95, 106, 115, 123, 124, 129, 137, 160, 180, 181, 194, 207, 216, 233, 252, 258, 281, 284, 311, 316, 415, 448, 475, 489, 500, 537, 553, 587], "ζ = 1": [10, 43, 48, 61, 73, 77, 86, 102, 113, 116, 118, 130, 133, 168, 175, 184, 206, 223, 241, 250, 270, 280, 284, 313, 318, 402, 469, 471, 491, 501, 504, 562, 574]}, "(0, 0, ζ)": {"ζ = 0": [0, 0, 0, 47, 95, 98, 104, 107, 110, 124, 135, 138, 142, 152, 171, 181, 197, 238, 243, 243, 248, 262, 279, 307, 314, 400, 419, 472, 490, 501, 510, 562, 622], "ζ = 1/4*": [-14, 24, 34, 42, 91, 92, 96, 100, 115, 128, 130, 146, 148, 155, 175, 178, 191, 236, 239, 247, 251, 264, 277, 307, 315, 402, 420, 472, 498, 500, 510, 562, 620], "ζ = 1/2": [-30, 28, 38, 58, 88, 88, 92, 97, 106, 133, 136, 148, 151, 162, 175, 178, 186, 232, 239, 250, 251, 265, 273, 309, 315, 403, 421, 473, 499, 506, 509, 563, 618]}}, "density_of_states": {"bin_width_cm-1": 40, "percent_of_modes": [4, 9, 14, 11, 12, 8, 9, 8, 0, 0, 5, 2, 9, 4, 4, 0], "percent_imaginary": 0.5}, "mean_frequency_cm-1": null, "zero_point_energy_meV_per_atom": null, "vibrational_entropy_J_per_K_mol_atoms": null, "isochoric_heat_capacity_J_per_K_mol_atoms": null}, "structure": {"cell": {"a": 9.178, "b": 7.176, "c": 5.093, "beta": 104.31}, "sites": [["Sn", "2a", 0, 0, 0], ["Ge", "4i", 0.3565, 0, 0.7203], ["F", "4i", 0.1292, 0, 0.738], ["F", "4i", 0.3864, 0, 0.0905], ["F", "8j", 0.1273, 0.1941, 0.218]], "relaxed_in": "r²SCAN+rVV10", "starting_structure": "a calculated one from the Alexandria database"}, "ground_state": {"method": "r²SCAN+rVV10", "program": "our DFT code", "energy_above_hull_meV_per_atom": 88, "magnetic_order": "none"}, "notes_on_the_results": {"notes": ["There are imaginary modes at 2 of the 6 wavevectors that were calculated. The lowest calculated mode is 30i cm⁻¹ at q = (0, 0, 1/2). It has 98% of its kinetic energy on F. F moves furthest. So the crystal would distort at 0 K, unless zero-point motion prevents it. Heat can make such a structure stable, which harmonic phonons can't show.", "The sums over the modes don't count as values, since they need every mode to be real. With every imaginary mode, which is 0.5% of all, taken as a real one of the same size, the sums over the zone give a mean frequency of 245 cm⁻¹, a zero-point energy of 45.7 meV per atom, and at 298 K an entropy of 29.5 and a heat capacity of 21.5 J/(K·mol of atoms). The lowest gap in the spectrum runs from 322 to 399 cm⁻¹."]}, "run_times": {"this_property": ["Our DFT code, r²SCAN+rVV10 single point, 23 runs (11 atoms, 64 k-points): 9 to 15 s each on 4 vCPUs (AMD EPYC), summing to 4.8 min.", "Our DFT code, r²SCAN+rVV10 single point, 69 runs (22 atoms, 32 k-points): 6 to 12 s each on 16 vCPUs (AMD EPYC), summing to 9.9 min.", "Our DFT code, r²SCAN DFPT permittivity and Born charges with their ground state (11 atoms, 60 k-points, further k-points of its own for the field's response): 19 s on 16 vCPUs (AMD EPYC).", "phonopy, phonon spectrum and thermal properties from given force constants (11 atoms): 3 s on 4 vCPUs (AMD EPYC).", "phonopy, phonon density of states from given force constants (11 atoms): 2 s on 4 vCPUs (AMD EPYC).", "phonopy, phonon dispersion from given force constants (11 atoms): 2 s on 4 vCPUs (AMD EPYC).", "Together these used 3.0 vCPU-hours."]}}